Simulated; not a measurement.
{"formula": "Sr5Zn2Bi", "space_group": "I4/mcm", "property": "electric field gradients and quadrupole couplings", "method": {"name": "r²SCAN", "program": "dft", "known_error": "In our tests on 74 crystals, none a known magnet or with a U, 83 quadrupole couplings lay typically 10% from the measured ones, but small ones can be far off, and in four salts with nearly degenerate d orbitals Fe's Mössbauer splittings were mostly 1.6 to 3 times too large."}, "notes": ["The gradients are for atoms at rest. Vzz is the tensor's principal value of largest size. A coupling is the size of eQVzz/h, for the isotope's tabulated quadrupole moment Q (Stone, IAEA, INDC(NDS)-0833, 2021, and for Bi arXiv:2503.19488). A site's number counts its element's sites in the structure's order. The gradients are calculated with harder PAW data than usual, which can change the gradients at elements other than Bi by about a tenth.", "Spin–orbit coupling is left out, which can move the gradients at and beside Bi. In our tests it moved some heavy elements' by next to nothing, and Bi's in Bi₂Se₃ by over half.", "The gradients are those of the magnetic state, whose order, uneven filling of the orbitals or slight distortion can give a site a gradient or an asymmetry that the structure's symmetry forbids. Where it makes a site's atoms differ, the largest is given. An NQR line leaves out the hyperfine field of that order, which would split it.", "The remaining notes are on the crystal's structure and ground state.", "r²SCAN can give a metal moments that are too large, or that the real one lacks, and can choose the wrong order."], "caution": "Some of these results are doubtful; see the notes after them.", "structure": {"cell": {"a": 8.464, "c": 16.22}, "sites": [["Sr", "4c", 0, 0, 0], ["Sr", "16l", 0.1715, 0.6715, 0.1434], ["Zn", "8h", 0.3919, 0.8919, 0], ["Bi", "4a", 0, 0, 0.25]], "relaxed_in": "r²SCAN", "starting_structure": "a calculated one from the Alexandria database"}, "values": {"sites": {"Sr1": {"Vzz_1e21_V_per_m2": 5.06, "asymmetry": 0.0, "isotope": "87Sr", "quadrupole_coupling_size_MHz": 37.3, "highest_NQR_line_MHz": 6.21}, "Sr2": {"Vzz_1e21_V_per_m2": -2.08, "asymmetry": 0.07, "isotope": "87Sr", "quadrupole_coupling_size_MHz": 15.3, "highest_NQR_line_MHz": 2.55}, "Zn": {"Vzz_1e21_V_per_m2": 1.95, "asymmetry": 0.11, "isotope": "67Zn", "quadrupole_coupling_size_MHz": 5.76, "highest_NQR_line_MHz": 1.72}, "Bi": {"Vzz_1e21_V_per_m2": 14.1, "asymmetry": 0.0, "Vzz_axis": "along c", "isotope": "209Bi", "quadrupole_coupling_size_MHz": 143, "highest_NQR_line_MHz": 23.9}}}, "ground_state": {"method": "r²SCAN", "program": "dft", "energy_above_hull_meV_per_atom": 24, "magnetic_order": "ferromagnetic", "kind_of_order_is_decided_in_this_method": false}, "notes_on_the_results": {"notes": ["By Löwdin's projections, Bi's p orbital along the axis of Vzz holds 1.29 electrons, and the two across it 1.35 each on average. These counts move charge from anions to cations, so they compare only between sites with like neighbours, and to about 0.03 electron. In our tests an imbalance of under 0.2 electron followed the gradient poorly.", "At Sr1, Sr2 and Zn, a coarser mesh of k-points may change the gradient by up to a quarter, or by 0.04 × 10²¹ V/m² where it is small.", "The remaining notes are on the crystal's structure and ground state.", "The magnetic order is undecided, since the lowest states are too close to rank with confidence."]}, "run_times": {"this_property": ["r²SCAN single point with electric field gradients, 2 runs (16 atoms, spin-polarised, 800 eV cutoff): 1.7 min (147 k-points) and 3.4 min (392 k-points) on 16 vCPUs (AMD EPYC).", "r²SCAN single point (16 atoms, 147 k-points, spin-polarised): 41 s on 16 vCPUs (AMD EPYC).", "Together these used 92 vCPU-minutes."]}}